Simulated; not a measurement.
{"formula": "SnS", "space_group": "Cmcm", "property": "surface energy and band edges", "of": {"face": "(1 1 1)", "termination": "SnS, with SnS at 0.62 Å beneath it as cut"}, "method": {"name": "r²SCAN+rVV10 on a slab, with HSE06 for the band edges that are marked so", "program": "dft", "known_error": "In our tests on ten faces, ionisation energies were on average 0.4 eV off in HSE06 and 0.8 in r²SCAN, and up to 1.1 and 1.7 too low (MgO), and seven faces' affinities 0.3 and 0.4 eV off on average, and up to 0.9 and 1.2; the surface energy is untested."}, "notes": ["Layers, chains or molecules can stay where the learned potential left them, with forces under the limit, so the outer atoms' moves are unsure.", "The cut breaks 11.7 Sn–S (2.89 Å) bonds per nm², for the two new faces together.", "The slab is bare and stoichiometric. A learned potential (PET-OMat) chose its cut and starting positions, from which r²SCAN+rVV10 relaxed it, with its middle held. A reconstruction may have been missed.", "The values leave out spin–orbit coupling.", "The remaining notes are on the crystal's structure and ground state.", "A real form can lie above another if it is made at high pressure or temperature. DFT can also misrank two forms, as r²SCAN puts rutile above anatase, and hcp Co above bcc."], "caution": "Some of these results are doubtful; see the notes after them.", "structure": {"cell": {"a": 4.062, "b": 11.565, "c": 4.063}, "sites": [["Sn", "4c", 0, 0.1251, 0.25], ["S", "4c", 0, 0.3476, 0.25]], "relaxed_in": "r²SCAN+rVV10", "starting_structure": "a measured one from the Crystallography Open Database", "slab": {"atoms": 32, "thickness_A": 22.3, "surface_cell": {"a": 5.75, "b": 6.13, "gamma": 76.4}}}, "values": {"surface_energy_J_per_m2": 0.32, "ionisation_energy_eV": 4.47, "electron_affinity_eV": 4.17, "ionisation_energy_hse06_eV": 4.54, "electron_affinity_hse06_eV": 3.98, "gap_at_face_eV": 0.3, "tensile_surface_stress_averaged_over_directions_N_per_m": -0.8, "outer_atoms_move_out_from_slab_middle_A": {"S": -0.06, "Sn": -0.11}}, "measured": ["Measured on SnS (Pnma): electron affinity 3.65 eV (single crystal, 300 K, XPS and IPES).", "Measured on SnS (Pnma): ionisation energy 4.71 eV (single crystal, 300 K, XPS)."], "ground_state": {"method": "r²SCAN+rVV10", "program": "dft", "energy_above_hull_meV_per_atom": 23, "magnetic_order": "none"}, "notes_on_the_results": {"notes": ["The surface stress isn't converged with thickness: a thinner slab gives -0.3 N/m.", "The remaining notes are on the crystal's structure and ground state.", "The crystal lies 23 meV per atom above another structure of this formula, a measured one (COD 8104281) in space group Pnma.", "In r²SCAN+rVV10, a gap as narrow as this crystal's is often half the real one, or less."]}, "run_times": {"this_property": ["The learned potential PET-OMat, first guess at the structure, which DFT may not use (4 atoms): 11 s on 4 vCPUs (AMD EPYC).", "The learned potential PET-OMat, screening and relaxations of candidate slabs, 3 runs (at most 128 atoms): from 38 s (1 face) to 83 s (13 faces) on 16 vCPUs (AMD EPYC), summing to 2.7 min.", "r²SCAN+rVV10 relaxation in a fixed cell, 6 runs (cell with vacuum): from 8 s (12 atoms, 36 k-points, 4 steps) to 47 s (40 atoms, 12 k-points, 9 steps) on 16 vCPUs (AMD EPYC), summing to 2.3 min.", "r²SCAN+rVV10 single point, 6 runs: from 8 s (4 atoms, 294 k-points) to 20 s (16 atoms, 49 k-points, cell with vacuum) on 4 vCPUs (AMD EPYC), summing to 72 s.", "r²SCAN+rVV10 single point, 6 runs (cell with vacuum): from 7 s (24 atoms, 9 k-points) to 21 s (40 atoms, 20 k-points) on 16 vCPUs (AMD EPYC), summing to 86 s.", "r²SCAN+rVV10 single point with band energies, 3 runs (cell with vacuum): from 15 s (16 atoms, 49 k-points, bands at 39 k-points) to 41 s (32 atoms, 25 k-points, bands at 29 k-points) on 16 vCPUs (AMD EPYC), summing to 95 s.", "r²SCAN+rVV10 single point with band energies (4 atoms, 300 k-points, bands at 1 k-point): 9 s on 4 vCPUs (AMD EPYC).", "HSE06 single point with band energies (4 atoms, 300 k-points, bands at 5 k-points): 12 s on 16 vCPUs (AMD EPYC).", "HSE06 single point, 3 runs (cell with vacuum): from 45 s (12 atoms, 16 k-points) to 6.1 min (24 atoms, 9 k-points) on 16 vCPUs (AMD EPYC), summing to 13 min.", "Together these used 5.7 vCPU-hours.", "These runs were for 3 cuts of its faces together."]}}